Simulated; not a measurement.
{"formula": "YNbO4", "space_group": "P2/c", "property": "band gap", "method": {"name": "HSE06, without phonons or spin–orbit coupling, but for the values that name the coupling", "program": "dft"}, "notes": ["HSE06's band edges were sought on its k-mesh, at points where the ground state's bands lie at or near their edges, and where its own levels pointed to a narrower gap. So a place that symmetry doesn't fix is usually taken from those bands, and is only rough.", "Coordinates of k are in the reciprocal axes of the conventional cell."], "values": {"band_gap_eV": 4.98, "gap_type": "indirect", "valence_top_at": "Γ", "conduction_bottom_at": "near k = (0.37, 0.5, 0.31)", "least_direct_gap_eV": 5.33, "least_direct_gap_at": "Γ", "band_gap_with_spin_orbit_eV": 4.98}, "measured": ["Measured on YNbO4 (monoclinic fergusonite, C2/c): band gap 4.55 eV (powder, UV-vis diffuse reflectance).", "Measured on YNbO4 (C2/c): band gap 4.1 eV.", "Measured on YNbO4 (monoclinic fergusonite, C2/c): band gap 4.56 eV (powder, 300 K, diffuse reflectance).", "Measured on YNbO4 (C2/c): band gap 4.4 eV (transmittance)."], "structure": {"cell": {"a": 5.106, "b": 5.43, "c": 5.313, "beta": 95.66}, "sites": [["Y", "2e", 0, 0.2408, 0.25], ["Nb", "2f", 0.5, 0.7039, 0.25], ["O", "4g", 0.2533, 0.0792, 0.5948], ["O", "4g", 0.2639, 0.4401, 0.9802]], "relaxed_in": "r²SCAN", "starting_structure": "a calculated one from the Alexandria database"}, "ground_state": {"method": "r²SCAN", "program": "dft", "energy_above_hull_meV_per_atom": 0, "band_gap_eV": 3.88, "magnetic_order": "none"}, "notes_on_the_results": {"notes": ["Spin–orbit coupling doesn't change the gap in r²SCAN on this structure, and so is taken not to change HSE06's."], "on_the_method": {"known_error": "In our tests on 35 oxides of early transition metals to which it gave over 4 eV, HSE06's gap was always wider than the measured one, mostly an edge of absorption, by 1.0 eV on average."}}, "run_times": {"this_property": ["HSE06 single point with band energies (12 atoms, 36 k-points, bands at 10 k-points): 14 s on 16 vCPUs (AMD EPYC).", "r²SCAN+SOC single point with band energies (12 atoms, 72 k-points, with a search for the band edges over many further k-points): 11 s on 16 vCPUs (AMD EPYC).", "Together these used 6.7 vCPU-minutes.", "Of these, the runs added for a study of the band edges with spin–orbit coupling (methods run: r²SCAN+SOC) used 2.9 vCPU-minutes.", "A calculation may also rest on runs that weren't added for it."]}}